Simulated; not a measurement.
{"subject": "Diffusion of one Fe adatom on monolayer WS₂", "series": ["Adatoms on monolayer WS₂, in which the adatom changes", "Fe adatoms on free-standing monolayers, in which the monolayer changes"], "substrate": "The cell has W₁₆S₃₂ and one adatom, in 12.68 × 12.68 Å at 60°, and is 18.6 Å high. The sheet is free-standing, with no atom held, and its unstrained r²SCAN+rVV10 lattice constant is 3.170 Å. The clean slab was relaxed in each semilocal method, also from one random shake, which found nothing lower by over 0.02 eV.", "method": {"r²SCAN+rVV10": "Plane-wave PAW in the DFT code, with a cutoff of 510 eV (the middle of a smooth one), 2 × 2 k-points centred on Γ, Gaussian smearing of 0.01 eV extrapolated to zero, and a dipole correction. Spin is collinear, with a free moment. Each site and saddle is converged to 0.03 eV/Å on DFT's own forces, and each saddle's DFT curvature along its path is negative or nearly zero, unless a doubt says otherwise. Forces had an SCF tolerance of 1e-6 eV an atom, which is looser than the default. Each energy had the default, and the program's search for lower electronic states.", "rev-vdW-DF2": "Converged in the same way at its own lattice constant (+0.1%), with a cutoff of 420 eV. Its points began at r²SCAN+rVV10's, and it had no search of its own for other sites or paths.", "PBEsol": "Converged in the same way at its own lattice constant (-0.8%), with a cutoff of 420 eV. Its points began at r²SCAN+rVV10's, and it had no search of its own for other sites or paths.", "HSE06+D3(BJ)": "Single points on r²SCAN+rVV10's structures, at 420 eV, with the search for lower electronic states. D3 has its published weights, under which its coefficients can jump along a path, so the barriers are HSE06's without it. Only each route's highest saddle was repeated.", "search": "The learned potential PET-OMat-S v1.0.0, corrected to this case's 21 r²SCAN+rVV10 points, proposed the structures. From 6 unlike places it found 2 sites and traced 2 paths between sites. Exchange with the surface's atoms isn't covered. Every energy here is DFT's, but which sites a saddle joins, and the stability of each point in other directions, rest on that corrected potential.", "left_out": "The energies have no zero-point or thermal part, and no spin–orbit coupling. The cell is neutral, and the surface has no defects but those named."}, "known_errors": ["Against 87 measured barriers on flat faces, mostly of metals, r²SCAN+rVV10's median error is 26% (0.08 eV), more often too high than too low, which misses our mark of 20%. Between cases that share an adatom or a substrate and differ by over 0.1 eV, it has the right order in 169 of 186 pairs, with a mean error of 47% of the mean difference. The measurements have errors too, and those of different laboratories sometimes differ severalfold. Only 9 of them aren't on metals (Ge(001), Si(001), TiO2(110), graphene), and there the median error is 31% (0.09 eV), or 26% in PBEsol.", "Against 26 measured adsorption energies of metal atoms, nearly all on metals, r²SCAN+rVV10's median error is 26% (0.53 eV; always guessing the measured median gives 15%), and it binds too strongly in 21. That misses our mark of 10%.", "A harder search from other starts, begun on another potential, was made for 10 random cases of this sort. It changed 1 of 8 barriers by over 0.03 eV (+0.03 eV), and 1 more had a value in only one of the searches. Rearranged structures are only met by chance, and it met one over 0.1 eV below the usual search's lowest in none of those cases. In one its lowest site was 0.4 eV (15%) higher.", "In 5 random cases on sheets, a wider cell changed barriers by a mean of 0.01 eV (2% of their mean size) and at most 0.02 eV, and adsorption energies by a mean of 0.03 eV (1% of their mean size) and at most 0.08 eV. In 1 case the larger cell gave no barrier."], "meanings": "An adsorption energy is from the clean slab and the free atom, and is negative where the atom binds. A barrier for hopping is the highest saddle on the lowest route that was found from the adatom's lowest site to a copy of it, less that site's energy. A structure counts as rearranged, and not as a site, if an atom of the slab has left its place, or if the adatom lies over 2 Å below where it would touch the slab from above (by covalent radii).", "doubts": ["Some of these results are doubtful; see the notes after them."], "energies_eV": {"barrier for hopping, in the easiest direction": {"r²SCAN+rVV10": 0.844, "rev-vdW-DF2": 0.883, "PBEsol": 0.999, "HSE06": 0.588}, "adsorption energy": {"r²SCAN+rVV10": -1.646, "rev-vdW-DF2": -1.953, "PBEsol": -2.569, "HSE06+D3(BJ)": -0.778}}, "agreement_between_methods": ["The barrier for hopping spans 0.411 eV among these 4 methods, or 50% of their mean size.", "The adsorption energy spans 1.791 eV among these 4 methods, or 103% of their mean size.", "They agree on the sign of each energy that more than one of them gives."], "rates_per_second": {"about": "At 25, 100, 250 and 400 °C, for crossing one copy of that saddle from the site that its barrier counts from, by transition-state theory with no tunnelling or recrossing. Every method takes r²SCAN+rVV10's prefactors, which treat the adatom alone, on a held slab, as a quantum harmonic oscillator. The prefactors haven't been checked against measurements, and an error of 0.1 eV in a barrier changes a rate 49-fold at 25 °C and 5.6-fold at 400 °C.", "hopping, in the easiest direction": {"prefactor": "7.6e12, 7.4e12, 7.3e12, 7.2e12 (from vibrations of 6.5, 6.5 and 7.3 THz at the site, and 6.2 and 6.9 THz across the saddle)", "r²SCAN+rVV10": "4.1e-2, 3.0e1, 5.4e4, 3.5e6", "rev-vdW-DF2": "9.0e-3, 8.8e0, 2.3e4, 1.8e6", "PBEsol": "9.8e-5, 2.4e-1, 1.7e3, 2.4e5", "HSE06": "8.7e2, 8.5e4, 1.6e7, 2.9e8", "fastest_over_slowest": "8.9e6, 3.6e5, 9.1e3, 1.2e3"}}, "routes_in_r²SCAN+rVV10": {"barrier for hopping, in the easiest direction": "Routes of this height span the whole plane. On the corrected potential one of them has 2 moves, of 1.8 and 1.8 Å, and advances by (-1.6, -2.7) Å."}, "sites_and_saddles_in_r²SCAN+rVV10": {"lowest site": {"place": "the site above W", "nearest_neighbours_A": "3 S at 2.14, 1 W at 2.54", "height_over_the_clean_slab's_outermost_atom_A": 1.01, "most_displaced_atom_of_the_slab": "S, by 0.15 Å", "adatom's_Bader_charge_e": 0.66, "adatom's_Hirshfeld_moment_muB": 2.27, "cell's_moment_muB": 2.0, "highest_filled_and_lowest_empty_level_at_the_sampled_k_points_from_the_vacuum_eV": {"r²SCAN+rVV10": [-4.63, -3.61], "HSE06+D3(BJ)": [-4.71, -3.29]}, "atoms_around_the_adatom_A": "Fe 0.00 0.00 0.00; S 1.68 0.97 -0.91; S -0.01 -1.94 -0.91; S -1.68 0.97 -0.91; W 0.00 0.00 -2.54; S 3.18 -1.83 -1.00; S 0.00 3.67 -1.00; S -3.18 -1.84 -1.00; W 1.60 -2.74 -2.57; W 1.57 2.76 -2.57; W -3.18 -0.01 -2.57; W 3.18 -0.01 -2.57; W -1.61 -2.75 -2.57; W -1.58 2.76 -2.57"}, "saddle of the hop": {"energy_over_the_lowest_site_eV": 0.844, "place": "0.6 Å from a hexagon's centre", "nearest_neighbours_A": "1 S at 2.09, 1 S at 2.10, 1 S at 2.67, 1 W at 2.99", "height_over_the_clean_slab's_outermost_atom_A": 1.21, "most_displaced_atom_of_the_slab": "S, by 0.13 Å", "adatom's_Bader_charge_e": 0.67, "adatom's_Hirshfeld_moment_muB": 2.37, "cell's_moment_muB": 2.0, "highest_filled_and_lowest_empty_level_at_the_sampled_k_points_from_the_vacuum_eV": {"r²SCAN+rVV10": [-4.11, -3.62], "HSE06+D3(BJ)": [-3.95, -3.45]}, "adatom's_rough_share_of_the_motion_along_the_path": 0.93, "atoms_around_the_adatom_A": "Fe 0.00 0.00 0.00; S 1.09 -1.34 -1.18; S -0.62 1.62 -1.18; S -2.08 -1.20 -1.15; W 1.01 0.59 -2.75; S 2.61 1.51 -1.19; W -0.52 -2.16 -2.76; W -2.14 0.63 -2.76"}, "other site 1": {"energy_over_the_lowest_site_eV": 0.285, "place": "a hexagon's centre", "nearest_neighbours_A": "3 S at 2.10, 1 W at 2.96, 2 W at 2.97", "height_over_the_clean_slab's_outermost_atom_A": 0.83, "most_displaced_atom_of_the_slab": "S, by 0.18 Å", "adatom's_Bader_charge_e": 0.69, "adatom's_Hirshfeld_moment_muB": 2.16, "cell's_moment_muB": 2.0, "highest_filled_and_lowest_empty_level_at_the_sampled_k_points_from_the_vacuum_eV": {"r²SCAN+rVV10": [-4.75, -3.65]}, "atoms_around_the_adatom_A": "Fe 0.00 0.00 0.00; S 0.00 1.97 -0.72; S 1.71 -0.99 -0.72; S -1.71 -0.99 -0.72; W 1.58 0.91 -2.34; W -1.58 0.91 -2.34; W 0.00 -1.83 -2.34; S 3.19 1.84 -0.82; S 0.00 -3.68 -0.82; S -3.19 1.84 -0.82"}}, "clean_surface": {"band_edges_on_a_Γ_centred_3x3_mesh_from_the_vacuum_eV": {"r²SCAN+rVV10": [-5.95, -3.98], "HSE06+D3(BJ)": [-6.12, -3.79]}, "the_same_at_the_k_points_of_the_adatom's_runs,_which_can_miss_the_edges": {"r²SCAN+rVV10": [-5.97, -3.7], "HSE06+D3(BJ)": [-6.19, -3.47]}}, "free_atom": {"moment_muB": {"r²SCAN+rVV10": 4.0, "rev-vdW-DF2": 4.0, "PBEsol": 4.0, "HSE06+D3(BJ)": 4.0}}, "notes_on_the_results": {"doubts": ["In HSE06+D3(BJ) the spin differs between a site and its saddle. The barrier assumes that it changes freely, and a crossing of the two states elsewhere on the path could lie higher."]}, "run_times": ["r²SCAN+rVV10 scan of a sheet's lattice constant in the DFT code (3 atoms): 13 s on 8 vCPUs (AMD EPYC).", "r²SCAN+rVV10 relaxation of a clean slab (48 atoms): 66 s on 16 vCPUs (AMD EPYC).", "search for sites and paths on the learned potential PET-OMat-S v1.0.0 (49 atoms): 46 s on 8 vCPUs (Intel Xeon).", "r²SCAN+rVV10 single points that steer the search in the DFT code, 3 runs (49 atoms): 16 to 24 s each on one H100.", "search for sites and paths on the learned potential PET-OMat-S v1.0.0, corrected to the DFT points so far, 3 runs (49 atoms): 85 to 240 s each on 8 vCPUs (AMD EPYC, Intel Xeon).", "r²SCAN+rVV10 points that settle a minimum, and its search for lower states, in the DFT code, 2 runs (49 atoms): 35 to 53 s each on one H100.", "r²SCAN+rVV10 points that settle a saddle, and its search for lower states, in the DFT code (49 atoms): 44 s on one H100.", "r²SCAN+rVV10 single point of a clean slab, with the search for lower states, in the DFT code (48 atoms): 81 s on 16 vCPUs (Intel Xeon).", "r²SCAN+rVV10 states of a free atom in the DFT code (1 atoms): 74 s on 8 vCPUs (AMD EPYC).", "r²SCAN+rVV10 single point of a clean slab, for its band edges, in the DFT code (48 atoms): 16 s on 32 vCPUs (Intel Xeon).", "r²SCAN+rVV10 single points for the adatom's vibrations in the DFT code, 2 runs (49 atoms): 23 to 24 s each on one H100.", "rev-vdW-DF2 scan of a sheet's lattice constant in the DFT code (3 atoms): 23 s on 8 vCPUs (AMD EPYC).", "rev-vdW-DF2 relaxation of a clean slab, 2 runs (48 atoms): 11 to 73 s each on 16 vCPUs (AMD EPYC, Intel Xeon 6975P-C).", "rev-vdW-DF2 single point of a clean slab, with the search for lower states, in the DFT code (48 atoms): 62 s on 16 vCPUs (Intel Xeon).", "rev-vdW-DF2 states of a free atom in the DFT code (1 atoms): 234 s on 8 vCPUs (AMD EPYC).", "rev-vdW-DF2 points that settle a minimum, and its search for lower states, in the DFT code, 2 runs (49 atoms): 25 to 35 s each on one H100.", "rev-vdW-DF2 points that settle a saddle, and its search for lower states, in the DFT code (49 atoms): 36 s on one H100.", "PBEsol scan of a sheet's lattice constant in the DFT code (3 atoms): 12 s on 8 vCPUs (AMD EPYC).", "PBEsol relaxation of a clean slab, 2 runs (48 atoms): 9 to 92 s each on 16 vCPUs (AMD EPYC, Intel Xeon).", "PBEsol single point of a clean slab, with the search for lower states, in the DFT code (48 atoms): 34 s on 16 vCPUs (AMD EPYC).", "PBEsol states of a free atom in the DFT code (1 atoms): 20 s on 8 vCPUs (AMD EPYC).", "PBEsol points that settle a minimum, and its search for lower states, in the DFT code, 2 runs (49 atoms): 22 to 24 s each on one H100.", "PBEsol points that settle a saddle, and its search for lower states, in the DFT code (49 atoms): 58 s on one H100.", "HSE06+D3(BJ) single point of a clean slab, with the search for lower states, in the DFT code (48 atoms): 701 s on 32 vCPUs (AMD EPYC 9755).", "HSE06+D3(BJ) states of a free atom in the DFT code (1 atoms): 105 s on 8 vCPUs (AMD EPYC 9755).", "HSE06+D3(BJ) single point of a clean slab, for its band edges, in the DFT code (48 atoms): 32 s on 32 vCPUs (Intel Xeon).", "HSE06+D3(BJ) single points, with the search for lower states, in the DFT code (49 atoms): 82 s on one H100."]}